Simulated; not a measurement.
{"series": "Ions by the loss of CO from FeIₙ(CO), in the gas", "what_changes": "the number of I ligands, n", "about": "These values are gathered from the members' own records, and the series may have further members that aren't given here. A pair of members is compared in the methods that have both. The methods disagree on it if two put it in opposite orders, each by more than any stated margin, and it's otherwise too close to tell if one is within that margin. Signs are counted likewise. A percentage is null where the mean size is within the margin. Agreement between methods doesn't show that they're right.", "quantities": [{"quantity": "the threshold at 0 K of dissociative ionisation, in eV", "methods_and_checks": ["A threshold is the least energy that an electron has to bring for the parts at rest, with no barrier or resonance calculated, and a negative one means that the step gives out energy. Single points in PySCF, in a triple-zeta basis with diffuse functions (quadruple zeta for CCSD(T)), on ωB97X-D3(BJ) structures, with a shared spin–orbit shift and, unless the value is vertical, zero-point energy. A member may never have been made. Each ion has the lowest form that any start reached. Other isomers weren't searched for, and may lie lower. The check that follows covers only the members that are marked as within it. On 16 measured thresholds of dissociative ionisation (of halomethanes, three hydrides and three carbonyls), ωB97M-V is off by a mean of 0.25 eV (2.1%), which passes the limit of 3% that was set beforehand, as do its trends."], "members": [{"member": "e⁻ + Fe(CO) → Fe⁺ + CO + 2 e⁻", "note": "The methods disagree on the spin of Fe(CO): in CCSD(T) the triplet, at the anion's structure, is 0.06 eV below the relaxed quintet that is given, in electronic energy. The methods disagree on the spin of Fe(CO): the triplet is lower in ωB97M-V, by up to 0.18 eV. The relaxed Fe(CO) is taken as the quintet in every method. The methods disagree on the spin of Fe⁺: the quartet is lower in ωB97M-V, by up to 0.13 eV. The relaxed Fe⁺ is taken as the sextet in every method. Its own record has more doubts.", "ωB97M-V": 7.97, "PBE0-D3(BJ)": 8.22, "r²SCAN-D4": 8.9, "B2GP-PLYP-D3(BJ)": 8.11, "CCSD(T)": 7.96}, {"member": "e⁻ + FeI(CO) → FeI⁺ + CO + 2 e⁻", "ωB97M-V": 9.22, "PBE0-D3(BJ)": 9.43, "r²SCAN-D4": 9.8, "B2GP-PLYP-D3(BJ)": 9.63, "CCSD(T)": 9.38}, {"member": "e⁻ + FeI2(CO) → FeI2⁺ + CO + 2 e⁻", "note": "The quartet of FeI2⁺ lies too close to its sextet to be sure of its spin.", "ωB97M-V": 10.07, "PBE0-D3(BJ)": 9.78, "r²SCAN-D4": 9.51, "B2GP-PLYP-D3(BJ)": 9.72, "CCSD(T)": 9.72}], "agreement": {"margin": 0.05, "all methods": {"on_each_member's_sign": {"agree": 3, "disagree": 0}, "on_each_pair's_order": {"agree": 2, "disagree": 1}}, "PBE0-D3(BJ) against ωB97M-V": {"on_each_member's_sign": {"agree": 3, "disagree": 0}, "on_each_pair's_order": {"agree": 3, "disagree": 0}, "mean_difference": 0.0567, "mean_absolute_difference_as_percent_of_the_mean_size": 2.8, "mean_absolute_difference_in_changes_between_members_as_percent_of_their_mean_size": 25.7}, "r²SCAN-D4 against ωB97M-V": {"on_each_member's_sign": {"agree": 3, "disagree": 0}, "on_each_pair's_order": {"agree": 2, "disagree": 1}, "mean_difference": 0.317, "mean_absolute_difference_as_percent_of_the_mean_size": 7.6, "mean_absolute_difference_in_changes_between_members_as_percent_of_their_mean_size": 71.0}, "B2GP-PLYP-D3(BJ) against ωB97M-V": {"on_each_member's_sign": {"agree": 3, "disagree": 0}, "on_each_pair's_order": {"agree": 3, "disagree": 0}, "mean_difference": 0.0667, "mean_absolute_difference_as_percent_of_the_mean_size": 3.3, "mean_absolute_difference_in_changes_between_members_as_percent_of_their_mean_size": 36.2}, "CCSD(T) against ωB97M-V": {"on_each_member's_sign": {"agree": 3, "disagree": 0}, "on_each_pair's_order": {"agree": 3, "disagree": 0}, "mean_difference": -0.0667, "mean_absolute_difference_as_percent_of_the_mean_size": 1.9, "mean_absolute_difference_in_changes_between_members_as_percent_of_their_mean_size": 24.3}}}, {"quantity": "the threshold at 0 K of dissociative attachment, with the electron on what remains, in eV", "methods_and_checks": ["A threshold is the least energy that an electron has to bring for the parts at rest, with no barrier or resonance calculated, and a negative one means that the step gives out energy. Single points in PySCF, in a triple-zeta basis with diffuse functions (quadruple zeta for CCSD(T)), on ωB97X-D3(BJ) structures, with a shared spin–orbit shift and, unless the value is vertical, zero-point energy. A member may never have been made. Each ion has the lowest form that any start reached. Other isomers weren't searched for, and may lie lower. Thresholds of attachment aren't checked against measurements."], "members": [{"member": "e⁻ + Fe(CO) → Fe⁻ + CO", "note": "The methods disagree on the spin of Fe(CO): in CCSD(T) the triplet, at the anion's structure, is 0.06 eV below the relaxed quintet that is given, in electronic energy. The methods disagree on the spin of Fe(CO): the triplet is lower in ωB97M-V, by up to 0.18 eV. The relaxed Fe(CO) is taken as the quintet in every method. ωB97M-V is 0.36 eV from CCSD(T) for this value, so the main value is unsure.", "ωB97M-V": -0.21, "PBE0-D3(BJ)": 0.32, "r²SCAN-D4": 0.7, "B2GP-PLYP-D3(BJ)": 0.25, "CCSD(T)": 0.15}, {"member": "e⁻ + FeI(CO) → FeI⁻ + CO", "ωB97M-V": -0.21, "PBE0-D3(BJ)": 0.15, "r²SCAN-D4": 0.4, "B2GP-PLYP-D3(BJ)": 0.36, "CCSD(T)": -0.08}, {"member": "e⁻ + FeI2(CO) → FeI2⁻ + CO", "ωB97M-V": -1.99, "PBE0-D3(BJ)": -1.58, "r²SCAN-D4": -1.47, "B2GP-PLYP-D3(BJ)": -1.9, "CCSD(T)": -1.7}], "agreement": {"margin": 0.05, "all methods": {"on_each_member's_sign": {"agree": 1, "disagree": 2}, "on_each_pair's_order": {"agree": 2, "disagree": 1}}, "PBE0-D3(BJ) against ωB97M-V": {"on_each_member's_sign": {"agree": 1, "disagree": 2}, "on_each_pair's_order": {"agree": 2, "disagree": 0, "too_close_to_tell": 1}, "mean_difference": 0.433, "mean_absolute_difference_as_percent_of_the_mean_size": 53.9, "mean_absolute_difference_in_changes_between_members_as_percent_of_their_mean_size": 9.6}, "r²SCAN-D4 against ωB97M-V": {"on_each_member's_sign": {"agree": 1, "disagree": 2}, "on_each_pair's_order": {"agree": 2, "disagree": 0, "too_close_to_tell": 1}, "mean_difference": 0.68, "mean_absolute_difference_as_percent_of_the_mean_size": 84.6, "mean_absolute_difference_in_changes_between_members_as_percent_of_their_mean_size": 21.9}, "B2GP-PLYP-D3(BJ) against ωB97M-V": {"on_each_member's_sign": {"agree": 1, "disagree": 2}, "on_each_pair's_order": {"agree": 2, "disagree": 0, "too_close_to_tell": 1}, "mean_difference": 0.373, "mean_absolute_difference_as_percent_of_the_mean_size": 46.5, "mean_absolute_difference_in_changes_between_members_as_percent_of_their_mean_size": 27.0}, "CCSD(T) against ωB97M-V": {"on_each_member's_sign": {"agree": 2, "disagree": 1}, "on_each_pair's_order": {"agree": 2, "disagree": 0, "too_close_to_tell": 1}, "mean_difference": 0.26, "mean_absolute_difference_as_percent_of_the_mean_size": 32.4, "mean_absolute_difference_in_changes_between_members_as_percent_of_their_mean_size": 12.9}}}]}